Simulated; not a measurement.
{"formula": "Sr5V3O12F", "space_group": "P6_3/m", "property": "vacancy", "of": {"defect": "V vacancy", "charge": 0}, "method": {"name": "r²SCAN supercell, relaxed in a fixed cell", "program": "dft", "known_error": "In 25 pure metals the vacancy's energy was 0.3 eV from the measured one on average and up to 1.1 eV off, and five vacancies other than O's in compounds with a gap were 0.2 to 1.1 eV too low; no alloy or metallic compound was checked, and of magnetic compounds only two oxides, whose O vacancies were 0.3 and 0.9 eV too high."}, "notes": ["It is in a supercell of 84 atoms that repeats every 10.0 Å.", "In the compound the chemical potential of V is at most its element's, and wherever it is lower, the vacancy costs less by as much.", "Only the neutral defect was calculated, though in a crystal with a gap a charged one may cost less.", "The remaining notes are on the crystal's structure and ground state.", "In our tests on thirteen oxides of pentavalent V, the gap in r²SCAN was from 13% narrower than the measured one to 30% wider, and more often wider."], "values": {"formation_energy_with_its_atom_put_in_its_element_eV": 13.2, "the_same_with_no_atom_moved_eV": 17.06, "element_as": "bcc V (space group Im-3m)", "change_of_net_moment_muB": 1.0}, "structure": {"cell": {"a": 10.008, "c": 7.43}, "sites": [["Sr", "4f", "1/3", "2/3", 0.0011], ["Sr", "6h", 0.0097, 0.2494, 0.25], ["V", "6h", 0.3991, 0.3678, 0.25], ["O", "6h", 0.1656, 0.6825, 0.25], ["O", "6h", 0.5297, 0.1268, 0.25], ["O", "12i", 0.0918, 0.3411, 0.5675], ["F", "2a", 0, 0, 0.25]], "relaxed_in": "r²SCAN", "starting_structure": "a calculated one from the Materials Project"}, "ground_state": {"method": "r²SCAN", "program": "dft", "energy_above_hull_meV_per_atom": 0, "magnetic_order": "none"}, "notes_on_the_results": {"notes": ["Relaxing moves the nearest atoms: 4 O by 0.02 to 0.25 Å inwards. That counts only the distance from the site, and the whole move is up to 1.59 Å. The distances that shorten by 0.4 Å or more, to under 3.6 Å, are 1 O–Sr from 2.97 to 2.51 Å, 1 O–Sr from 3.58 to 2.60 Å, 1 O–Sr from 4.41 to 2.75 Å, 2 O–O from 2.79 to 1.40 Å, 1 O–Sr from 3.58 to 3.06 Å, 1 O–Sr from 4.82 to 3.38 Å and 9 more, which may include new bonds.", "The crystal's gap in r²SCAN is 4.42 eV, and the vacancy leaves 1.0 electrons in it, about 0.9 eV above the valence band, and 6.0 electrons in it, about 1.8 eV above the valence band (from 1.6 to 2.1 eV in this cell), and 1.0 empty states in it, about 3.1 eV above the valence band.", "A learned potential (PET-OMat) gave DFT its first guess. It also pushed the atoms around this vacancy to look for other minima, and the lowest that it reached in that way led DFT to a higher form. Nine further starting structures for DFT had a new bond or two between the vacancy's anions, or one anion moved into the empty site. One of the first kind gave the lowest form. Also relaxed: the same site from a starting structure with bonded anions, 0.16 eV higher (its largest move is O's 1.35 Å, its shortest new contact is O–O at 1.36 Å and its highest filled level lies about 2.3 eV above the valence band); the same site from a pushed guess, 0.22 eV higher (its largest move is O's 1.61 Å, its shortest new contact is O–O at 1.42 Å and its highest filled level lies about 1.9 eV above the valence band); the same site from the undistorted crystal, 0.45 eV higher (its largest move is O's 1.43 Å, its shortest new contact is O–O at 1.44 Å and its highest filled level lies about 1.8 eV above the valence band)."]}, "run_times": {"this_property": ["The learned potential PET-OMat, relaxations of a supercell with a vacancy (83 atoms, 1 defect position): 3.3 min on 16 vCPUs (AMD EPYC).", "r²SCAN relaxation in a fixed cell, 23 runs (2×2×2 k-mesh): from 39 s (83 atoms, 10 steps) to 4.1 min (83 atoms, 14 steps) on 16 vCPUs, summing to 54 min.", "r²SCAN single point, 25 runs (83 atoms, spin-polarised): from 26 s (2×2×2 k-mesh) to 3.1 min (18 k-points) on 16 vCPUs, summing to 30 min.", "r²SCAN single point, 2 runs (42 atoms): 28 s (16 k-points) and 45 s (36 k-points) on 4 vCPUs (Intel Xeon).", "Together these used 23 vCPU-hours.", "Its runs, timed or not, include those on the perfect crystal, but not any shared ones behind its element's energy."]}}